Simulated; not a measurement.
{"formula": "EuReH9", "space_group": "P6_3/mmc", "property": "magnetocrystalline anisotropy and orbital moments", "method": {"name": "r²SCAN with spin–orbit coupling, in the projected form, by second variation, and then self-consistently", "program": "dft", "known_error": "On insulators of Gd and Eu in our tests, the results that passed our checks missed the measured anisotropy by up to 0.4 meV for each such atom. r²SCAN has no unique form for spins that can tilt. On 60 random magnets with small cells, in the DFT code but with older PAW data and coarser k-meshes, the spin–orbit part in its multicollinear form, which we trust less, differed from the projected form's by a median of 21%, and had the other sign for 6."}, "notes": ["These values belong to the calculated collinear order, which may well not be the real one, and another order would have others.", "A half-filled f shell has next to no orbital moment, so its own anisotropy is small. In our tests on gadolinium and on compounds of it and of europium, the results that passed our checks missed the measured anisotropy by up to 0.4 meV for each such atom in insulators, in r²SCAN, and by up to 1.8 in metals, in PBEsol. Semilocal functionals put europium's filled f levels too high, so where they come near the Fermi level the miss can be larger. In our tests on its compounds they mostly came so near that no result passed them.", "The anisotropy is for 0 K, and includes the dipolar energy. We haven't tested the orbital moments against measurements.", "The remaining notes are on the crystal's structure and ground state.", "r²SCAN can make the volume of a compound of divalent Eu 5% too small.", "r²SCAN puts europium's filled 4f states too high, so the real gap may be much wider than r²SCAN's.", "With spin–orbit coupling a gap in r²SCAN is usually too narrow, so it needn't be nearer the real one than the gap without.", "r²SCAN can choose the wrong magnetic order, or give one to a crystal that really has none."], "caution": "The crystal's structure or ground state is in some doubt; see the notes after the results.", "values": {"anisotropy_constant_MJ_per_m3": -1.54, "anisotropy_energy_meV_per_magnetic_atom": -0.93, "easy_plane_at_right_angles_to": "c", "direction_is_clear_of_the_known_error": true, "field_that_turns_it_out_of_the_plane_T": 4.6, "spin_magnetisation_T": 0.85, "orbital_moments_μB": {"spins along c": {"Eu": -0.008, "Re": -0.003}, "spins along a": {"Eu": -0.022, "Re": -0.003}}}, "structure": {"cell": {"a": 4.94, "c": 9.091}, "sites": [["Eu", "2a", 0, 0, 0], ["Re", "2c", "1/3", "2/3", 0.25], ["H", "6h", 0.1396, 0.2792, 0.25], ["H", "12k", 0.4745, 0.949, 0.1183]], "relaxed_in": "r²SCAN", "starting_structure": "a guess, made by putting other elements into another crystal's structure, and relaxing or resizing it with learned potentials"}, "ground_state": {"method": "r²SCAN", "program": "dft", "energy_above_hull_meV_per_atom": 0, "magnetic_order": "ferromagnetic", "kind_of_order_is_decided_in_this_method": false}, "notes_on_the_results": {"notes": ["Spin–orbit coupling is added to the collinear state by second variation, and then self-consistently. In r²SCAN the spin moments within atomic spheres are Eu 6.76 μB. Without spin–orbit coupling, and on a rough k-mesh, the gap is about 0.6 eV. With the coupling, the narrowest in the self-consistent runs is 0.36 eV.", "The spins lie in the plane at right angles to c. Along c they cost 0.93 meV per magnetic atom more, so K = −1.54 MJ/m³, to within about 0.02 from the k-points and their smearing.", "In meV per magnetic atom, the energy along a less that along c is made of −0.92 from spin–orbit coupling in second variation, −0.01 from making it self-consistent and +0.01 from the dipolar fields between the atoms (without a sample's shape). Half the change in each element's spin–orbit energy is Eu −1.02, Re +0.02, H +0.00. That splits what two elements cause together equally between them, and would add up to the first part if second order were exact.", "Orbital moments are means over a site's atoms, projected on orthogonalised (Löwdin) atomic orbitals, in second variation, and positive where parallel to the atom's spin.", "As a magnet it has no easy axis, and so no magnetic hardness.", "The dipolar part is summed over the spin density of the run without spin–orbit coupling. It leaves out each atom's field on itself, taking an atom to be all the points that lie nearest to it.", "In its projected form, r²SCAN sees the spin density only along the direction that is being tested, so a tilt of the spins away from that direction has no exchange field.", "The finest k-mesh has 864 points, with a smearing of 0.05 eV. The directions are compared by their free energies at that smearing. The PAW data and the cutoff, of 561 eV, are the defaults of the DFT code.", "The remaining notes are on the crystal's structure and ground state.", "The magnetic order is undecided, since the lowest states are too close to rank with confidence.", "The gap depends on the order: in r²SCAN and on the same k-points, another state, with opposed spins and no net moment, has a gap that is 0.13 eV wider."]}, "run_times": {"this_property": ["r²SCAN single point (22 atoms, 108 k-points, spin-polarised): 13 s on 8 vCPUs (Intel Xeon).", "NumPy and SciPy, dipolar sum over the spin density: 14 s on 8 vCPUs (Intel Xeon).", "r²SCAN single point with force-theorem magnetic anisotropy, continued from the converged state (22 atoms, 108 k-points, 864-point k-mesh for the non-self-consistent bands, spin-polarised): 97 s on 8 vCPUs (Intel Xeon).", "r²SCAN+SOC single point, 2 runs (22 atoms, 864 k-points, non-collinear): 92 s to 3.7 min each on 8 vCPUs (Intel Xeon).", "Together these used 59 vCPU-minutes."]}}